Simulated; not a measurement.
{"formula": "NaYMgWO6", "space_group": "P2_1", "property": "effective masses", "method": {"name": "r²SCAN without spin–orbit coupling or phonons, as the bare bands' conductivity masses, averaged over each edge's carriers at 300 K", "program": "The DFT code and BoltzTraP2 26.3.1"}, "notes": ["A carrier's mass is the harmonic mean over directions.", "The distance to the next band is the least at one k-point, among the states within 0.1 eV of the edge.", "A density-of-states mass gives the effective density of states at 300 K, and can lie under the conductivity mass where a band isn't parabolic.", "Spin–orbit coupling on its heavy atoms can change the masses markedly.", "Coordinates of k are in the reciprocal axes of the conventional cell.", "The remaining notes are on the crystal's structure and ground state.", "In a wide-gap oxide of Ti, V, Nb, Ta, Mo or W, the gap in r²SCAN is typically 0 to 15% below the measured edge of absorption, by our tests."], "caution": "Some of these results are doubtful; see the notes after them.", "values": {"electron_mass_mₑ": 4.0, "electron_masses_by_direction_mₑ": {"along b": 2.3, "at 9° from the normal to the bc plane": 5.1, "at 9° from c": 8.1}, "electron_density_of_states_mass_mₑ": 3.5, "effective_density_of_conduction_states_at_300_K_per_cm3": 1.6e+20, "conduction_bottom_at": "Γ", "distance_to_the_next_conduction_band_eV": 0.04, "hole_mass_mₑ": 8.7, "hole_masses_by_direction_mₑ": {"along b": 4.4, "at 4° from the normal to the bc plane": 12, "at 4° from c": 32}, "hole_density_of_states_mass_mₑ": 12, "effective_density_of_valence_states_at_300_K_per_cm3": 1.1e+21, "valence_top_at": "zone-boundary point k = (0, 0, 0.5)", "distance_to_the_next_valence_band_eV": 0.0}, "structure": {"cell": {"a": 5.334, "b": 5.499, "c": 7.782, "beta": 90.32}, "sites": [["Na", "2a", 0.2471, 0, 0.0013], ["Y", "2a", 0.2636, 0.0967, 0.5007], ["Mg", "2a", 0.2499, 0.5414, 0.7527], ["W", "2a", 0.2392, 0.5346, 0.2363], ["O", "2a", 0.0529, 0.2153, 0.778], ["O", "2a", 0.075, 0.2346, 0.2172], ["O", "2a", 0.1469, 0.5009, 0.4955], ["O", "2a", 0.3272, 0.5637, 0.0117], ["O", "2a", 0.4418, 0.8129, 0.3132], ["O", "2a", 0.4665, 0.8375, 0.6868]], "relaxed_in": "r²SCAN", "starting_structure": "a calculated one from the Open Quantum Materials Database"}, "ground_state": {"method": "r²SCAN", "program": "dft", "energy_above_hull_meV_per_atom": 0, "magnetic_order": "none"}, "notes_on_the_results": {"on_the_method": {"known_error": "We have no test on bands as narrow as its electrons' and holes', whose masses depend strongly on the functional, and whose real carriers often hop as small polarons."}}, "run_times": {"this_property": ["r²SCAN single point with band energies, 5 runs (20 atoms, 36 k-points): from 14 s (bands at 74 k-points) to 33 s (bands at 297 k-points) on 16 vCPUs (AMD EPYC), summing to 2.3 min.", "r²SCAN single point with band energies (20 atoms, 36 k-points, bands at 1 k-point): 19 s on 4 vCPUs (AMD EPYC).", "BoltzTraP2, band interpolation and Boltzmann transport (20 atoms, 12 bands, 598 irreducible k-points): 7 s on 4 vCPUs (AMD EPYC).", "Together these used 38 vCPU-minutes."]}}